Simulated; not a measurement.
{"formula": "In8SbAs7", "space_group": "F-43m", "property": "Bader charges", "method": {"name": "r²SCAN+rVV10, with Bader's analysis of the density", "program": "our DFT code", "known_error": "In our tests on over 100 crystals, our DFT code's and VASP's mean charges of an element differed by 0.01 e in the median, and by about 0.3 e at most, in perchlorates, where our DFT code's match a calculation with all the electrons."}, "notes": ["Sites are numbered by element in the order of the structure's list, and are given only where an element's atoms differ by 0.05 e or more.", "A Bader charge is not an oxidation state: in a salt it's usually smaller, and in an alloy it also counts how the atoms share the space.", "Our own script averages the atoms' charges, and gives any maximum of the density on a bond between two like atoms of a non-metal or metalloid to those atoms.", "Electrons between the atoms, as in an electride, count as an atom's unless the density has a maximum there.", "The values leave out spin–orbit coupling."], "caution": "The crystal's structure or ground state is in some doubt; see the notes after the results.", "structure": {"cell": {"a": 12.278}, "sites": [["In", "16e", 0.1295, 0.1295, 0.1295], ["In", "16e", 0.6247, 0.6247, 0.6247], ["Sb", "4a", 0, 0, 0], ["As", "4b", 0.5, 0.5, 0.5], ["As", "24g", 0.5005, 0.25, 0.25]], "relaxed_in": "r²SCAN+rVV10", "starting_structure": "an ordered model of a disordered alloy, made by putting other elements into a structure from the Materials Project or the Crystallography Open Database and relaxing it with the learned potential PET-OMat"}, "values": {"mean_charges_e": {"In": 0.8, "Sb": -0.56, "As": -0.83}, "charges_of_unlike_sites_e": {"In1": 0.75, "In2": 0.84}, "mean_basin_volumes_Å3": {"In": 24.0, "Sb": 38.6, "As": 33.2}}, "ground_state": {"method": "r²SCAN+rVV10", "program": "our DFT code", "energy_above_hull_meV_per_atom": 12, "magnetic_order": "none"}, "notes_on_the_results": {"notes": ["The remaining notes are on the crystal's structure and ground state.", "The ground state's bands, in r²SCAN+rVV10, touch or overlap only slightly, and that functional can close a real gap."]}, "run_times": {"this_property": ["Our DFT code, r²SCAN+rVV10 single point with Bader charges (16 atoms, 8×8×8 k-mesh): 22 s on 16 vCPUs (AMD EPYC)."]}}